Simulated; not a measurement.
{"step": "Al(iPr-amd)I* → AlI* + iPr-amd*", "abbreviations": {"iPr-amd": "N,N'-diisopropylacetamidinate, C8H17N2"}, "face": "NiAl(110)", "about": "Part of a network of reactions for the thermal atomic layer deposition of NiAl on itself. The slab was cut from the crystal at rev-vdW-DF2's lattice (a = 2.881 Å), and is 6.2 Å thick, with its lowest 50% of atoms held and Al and Ni outermost. In rev-vdW-DF2 it had the lowest surface energy of 8 endings of 5 low-index faces that aren't polar, each in its smallest cell, at chemical potentials midway between those of the film's equilibria with its two neighbouring solids. In rev-vdW-DF2's tests of this slab with Cl, CO and an adatom, a finer k-mesh than the energies' moved an energy of adsorption by up to 0.02 eV (1.2%), a wider cell (where the site was the same) by 0.01 eV (1.1%), and more held layers by 0.04 eV (2.9%), where the percentages are of those energies' mean size.", "method": "Plane-wave PAW DFT in our DFT code. rev-vdW-DF2 made the structures and vibrations, from starts that learned potentials proposed, and r²SCAN+rVV10, optB88-vdW and RPBE are single points on those structures. optB88-vdW is close kin to rev-vdW-DF2, so their agreement shows little, and RPBE has no dispersion, so it binds large fragments too weakly. A star marks what is adsorbed. Each fragment is alone in its cell on a clean face, where a film that grows is crowded and rough. Energies are electronic, with no zero-point energy unless they say so. The slab is Al56Ni56, with its lowest 56 atoms held, in a cell of 1.64 nm² by 25 Å, with a dipole correction. Its k-mesh is 2×2 shifted for structures and 3×3 for energies, which are extrapolated from a Gaussian smearing of 0.2 eV. Each energy had a search for lower electronic states. rev-vdW-DF2's also tested for a magnet, and the other methods have spin only where it found one. Wavenumbers are with the slab held still, so by the reduced mass the stretch of a bond to one of its atoms is too low, by up to about half where that atom is much the lighter. Reactants and products are each at their lowest found, and apart, from runs that aren't among those timed here. Atoms count as bonded within 1.22 times the sum of their covalent radii plus 0.1 Å, and hollows of different stacking aren't told apart.", "search": "The learned potential PET-MAD began 32 scans, and refined the lowest, which it also tried at 24 other places. Another learned potential climbed from 32 copies of the lowest tops. A second search began from a low pose of Al(iPr-amd)I* that DFT had relaxed. DFT tried 1 of the lowest paths, and a lower one may exist. Moves between sites and conformers are taken to be faster than the step. One calculator jumped between all these structures, which is the likely cause of any warning on its trajectory's energy.", "known_errors": ["Against 15 barriers of small molecules on Ru, Rh, Ir and NiAl, derived from measurements (three are those of functionals that match molecular beams, one of them RPBE), the mean absolute error was 0.41 eV (46% of the mean size) in rev-vdW-DF2, 0.50 (55%) in r²SCAN+rVV10, 0.35 (39%) in optB88-vdW and 0.16 (18%) in RPBE. On average rev-vdW-DF2 put the 7 from the gas 0.56 eV (77%) too low, the 5 splittings on the surface 0.29 eV (31%) too low and the 3 recombinations 0.28 eV (22%) too high. In rev-vdW-DF2, 29 differences between them of over 0.2 eV (0.87 on average) were 58% off, and 86% had the right sign. So rev-vdW-DF2 missed our pass mark (0.2 eV and 25%, with differences under 50% off and 85% right in sign). RPBE met it. Trends between faces are barely tested. No measured case had a halogen, a precursor or a large ligand, or was on Mo or a silicide.", "In all 26 whole reactions that were checked against tabulated enthalpies (of metal halides, carbonyls and RuO₄), all four methods put the way from the gaseous precursor to the film too far uphill, by a mean 1.6 to 1.9 eV a molecule (47% to 57% of the mean size). Their spread doesn't show this error, and how it's shared among the steps is unknown.", "A random 162 steps were searched again on PET-MAD alone, about three times as hard and from another seed. In rev-vdW-DF2 its top was over 0.1 eV lower (about 14% of a typical barrier) in 24, and that much higher in 11. Only 10 of the lower ones were converged saddles that lead to the products, and those were at most 0.5 eV lower.", "As a test of the program alone, VASP made r²SCAN+rVV10 single points on the same structures for 1099 steps of smaller fragments without spin. Its barriers differed from our DFT code's by a mean 0.004 eV (0.6% of their mean size), and by at most 0.03."], "outcome": "The top is a saddle that was converged on DFT's forces, with a negative curvature along its mode. DFT relaxations from its two sides gave the structures before and after it. Those could stop at 0.05 eV/Å, so either may be a shelf and no true minimum. It's the highest point of a path of several stages, not all of which DFT followed.", "top_above_the_reactants_eV": {"rev-vdW-DF2": 1.11, "r²SCAN+rVV10": 1.29, "optB88-vdW": 1.01, "RPBE": 1.57, "range": "0.56 eV, 45% of their mean size (0.28 eV without RPBE)"}, "reaction_energy_eV": {"rev-vdW-DF2": 0.73, "r²SCAN+rVV10": 0.85, "optB88-vdW": 0.67, "RPBE": 0.99, "range": "0.32 eV, 40% of their mean size (0.18 eV without RPBE)", "signs": "agree"}, "rates": {"about": "By transition-state theory, at kT/h over the highest in free energy of the top and the two sides, with no tunnelling, diffusion or count of equivalent paths. Where two fragments meet, a constant is per site, and is to be multiplied by both coverages. The adsorbate's atoms vibrate harmonically on a rigid slab, with imaginary modes and those under 50 cm⁻¹ raised to that, which understates the entropy of what is loosely bound.", "°C": [200, 300, 400], "forward": {"rev-vdW-DF2_zero_point_change_to_the_top_eV": -0.03, "rev-vdW-DF2_prefactor_over_the_top_at_300_°C_per_s": "1.7e+11", "log10_rate_constant_per_s": {"rev-vdW-DF2": [-0.2, 1.8, 3.2], "r²SCAN+rVV10": [-2.1, 0.2, 1.8], "optB88-vdW": [0.9, 2.7, 4.0], "RPBE": [-5.1, -2.2, -0.2], "range": [6.0, 4.9, 4.2], "range_without_RPBE": [3.0, 2.5, 2.2]}}, "backward": {"rev-vdW-DF2_zero_point_change_to_the_top_eV": -0.01, "rev-vdW-DF2_prefactor_over_the_top_at_300_°C_per_s": "2.7e+12", "log10_rate_constant_per_s": {"rev-vdW-DF2": [8.6, 9.3, 9.7], "r²SCAN+rVV10": [7.9, 8.7, 9.3], "optB88-vdW": [8.9, 9.6, 10.0], "RPBE": [6.5, 7.5, 8.3], "range": [2.4, 2.1, 1.7], "range_without_RPBE": [1.0, 0.9, 0.7]}}}, "in_rev-vdW-DF2": {"apart": {"Al(iPr-amd)I*": "Al to 2 Al and 2 Ni; I to 2 Al and 2 Ni", "AlI*": "Al to 2 Al and 2 Ni", "iPr-amd*": "N to 1 Al (×2)"}, "along_the_path": {"before": {"eV_against_the_top_on_the_structures_mesh": -0.57, "parting_Al1–N18_Å": 2.02, "bonded": "Al to 2 Al and 2 Ni; N to 1 Al (×2)"}, "top": {"eV_against_the_top_on_the_structures_mesh": 0.0, "parting_Al1–N18_Å": 3.8, "bonded": "Al to 2 Al and 1 Ni; N to 1 Al (×2)"}, "after": {"eV_against_the_top_on_the_structures_mesh": -0.4, "parting_Al1–N18_Å": 4.27, "bonded": "Al to 2 Al and 2 Ni; N to 1 Al (×2)"}}, "at_the_top": {"bonds_to_the_slab_Å": {"Al1–Ni(s)": [2.22], "Al1–Al(s)": [2.78, 2.78], "N7–Al(s)": [1.98], "N18–Al(s)": [1.98]}, "own_bonds_Å": {"C2–C6": 1.51, "C6–N7": 1.34, "N7–C8": 1.49, "C8–C10": 1.53, "C8–C14": 1.53, "C6–N18": 1.35, "N18–C19": 1.49, "C19–C21": 1.53, "C19–C25": 1.53, "Al1–I29": 2.51}, "bader_charge_e": -0.47, "bader_charges_e": {"Al1": 1.17, "C2": 0.01, "C6": 1.01, "N7": -1.34, "C8": 0.31, "C10": 0.02, "C14": 0.02, "N18": -1.34, "C19": 0.31, "C21": 0.01, "C25": 0.02, "I29": -0.69}, "work_function_eV": {"clean": 4.87, "with_it": 4.13}, "d_band_centre_of_the_bonded_atoms_when_clean_eV": -1.54, "largest_move_of_a_slab_atom_Å": 0.23, "wavenumbers_cm-1": "18 27 56 64 69 74 91 97 101 114 117 128 144 151 154 173 207 216 228 244 266 314 324 381 409 419 432 435 481 569 574 710 767 798 866 894 896 912 928 931 989 1009 1028 1107 1114 1117 1120 1149 1169 1272 1275 1310 1332 1343 1346 1353 1365 1368 1403 1415 1421 1425 1432 1435 1440 1443 1447 1451 1460 1478 2633 2637 2931 2932 2934 2938 2959 2993 2995 2996 2997 3006 3007 3024 3025 3073 3114", "structure_Å": "Al1 0.00 0.00 1.87; C2 0.72 3.88 4.29; H3 -0.22 4.25 4.71; H4 0.80 2.82 4.58; H5 1.54 4.43 4.73; C6 0.72 3.96 2.78; N7 1.85 4.18 2.10; C8 3.19 4.11 2.73; H9 3.87 4.07 1.84; C10 3.60 5.39 3.46; H11 3.35 6.28 2.86; H12 4.69 5.39 3.62; H13 3.13 5.51 4.44; C14 3.50 2.83 3.50; H15 3.10 2.81 4.52; H16 3.12 1.95 2.96; H17 4.60 2.72 3.58; N18 -0.42 3.77 2.09; C19 -1.77 3.97 2.70; H20 -2.44 3.96 1.80; C21 -1.99 5.36 3.31; H22 -1.64 5.46 4.35; H23 -3.07 5.58 3.32; H24 -1.49 6.13 2.71; C25 -2.28 2.83 3.58; H26 -1.73 2.72 4.52; H27 -2.21 1.87 3.04; H28 -3.34 3.00 3.81; I29 0.25 -0.28 4.36; Al(s) 1.98 -0.27 -0.05; Al(s) -0.44 -1.96 -0.05; Ni(s) -0.47 0.67 -0.19; Al(s) 1.91 4.74 0.21; Al(s) -0.48 3.14 0.22"}}, "notes": ["Whatever has over nine atoms other than H is in a wider cell than the rest. Each energy is taken against its own cell's clean slab."], "doubts": ["Some of these results are doubtful; see the notes after them."], "notes_on_the_results": {"doubts": ["Al(iPr-amd)I* is 0.14 eV higher in rev-vdW-DF2 in the lowest pose found with no bond past the usual limit.", "On a rigid slab the saddle has no imaginary mode, so its lowest one is left out of the rates."]}, "run_times": ["a search for a fragment's poses with the learned potential PET-MAD (141 atoms): 1,739 s on 16 vCPUs (Intel Xeon).", "a search for a step's saddles with the learned potential PET-MAD, 2 runs (141 atoms): 2,869 to 3,086 s each on 16 vCPUs (AMD EPYC, Intel Xeon).", "rev-vdW-DF2 search for a saddle and its ends in our DFT code, with the learned potential PET-MAD choosing the steps, 3 runs (141 atoms): 717 to 10,507 s each on 16 vCPUs (AMD EPYC, Intel Xeon).", "rev-vdW-DF2 relaxation of a slab in our DFT code (112 atoms): 39 s on 16 vCPUs (AMD EPYC).", "rev-vdW-DF2 single point on a slab in our DFT code, with a search for lower electronic states, 3 runs (112 to 141 atoms): 30 to 489 s each on 16 vCPUs (AMD EPYC).", "r²SCAN+rVV10 single point on a slab in our DFT code, with a search for lower electronic states, 2 runs (112 to 141 atoms): 181 to 230 s each on 16 vCPUs (AMD EPYC).", "optB88-vdW single point on a slab in our DFT code, with a search for lower electronic states, 2 runs (112 to 141 atoms): 49 to 239 s each on 16 vCPUs (AMD EPYC, Intel Xeon).", "RPBE single point on a slab in our DFT code, with a search for lower electronic states, 2 runs (112 to 141 atoms): 39 to 75 s each on 16 vCPUs (AMD EPYC).", "searches for saddles and their ends with a learned potential, and not DFT (141 atoms): 41 s on one shared H100.", "rev-vdW-DF2 force constants of an adsorbate by finite differences in our DFT code, 5 runs (141 atoms): 759 to 2,273 s each on 16 vCPUs (AMD EPYC)."]}